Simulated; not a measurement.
{"series": "Guests making the same hops into vacancies of amorphous W₅₀Si₂₀N₃₀: hop 1, between sites of W", "what_changes": "the guest", "about": "These values are gathered from the members' own records, and the series may have further members that aren't given here. A pair of members is compared in the methods that have both. The methods disagree on it if two put it in opposite orders, each by more than any stated margin, and it's otherwise too close to tell if one is within that margin. Signs are counted likewise. A percentage is null where the mean size is within the margin. Agreement between methods doesn't show that they're right.", "quantities": [{"quantity": "the energy of putting the guest on that site, against both elements, in eV", "methods_and_checks": ["Plane-wave PAW DFT, on paths that a learned potential proposed, in cells of 100 to 120 atoms that learned potentials quenched. The other methods are single points on them, and PBEsol's and RPBE's are scaled to their own volumes. This sort of host hasn't been checked. In metallic glasses, changes between guests in the main method's mean activation over the host's own atom missed those in measured activation energies of diffusion by 105% of their size. Sites differ, and one guest's barriers in one host scatter by a median 60% of their mean."], "members": [{"member": "Li", "r²SCAN": -0.51, "PBEsol": -0.21, "RPBE": -0.54}, {"member": "Be", "r²SCAN": 0.05, "PBEsol": 0.25, "RPBE": -0.14}, {"member": "B", "r²SCAN": 0.47, "PBEsol": 0.66, "RPBE": 0.23}, {"member": "Na", "r²SCAN": 0.65, "PBEsol": 0.99, "RPBE": 0.73}, {"member": "Mg", "r²SCAN": -0.24, "PBEsol": 0.0, "RPBE": -0.2}, {"member": "Al", "r²SCAN": -0.16, "PBEsol": 0.07, "RPBE": -0.22}, {"member": "Si", "r²SCAN": 0.25, "PBEsol": 0.37, "RPBE": 0.12}, {"member": "P", "r²SCAN": 0.77, "PBEsol": 0.66, "RPBE": 0.64}, {"member": "K", "r²SCAN": 1.83, "PBEsol": 2.03, "RPBE": 2.06}, {"member": "Ti", "r²SCAN": -2.09, "PBEsol": -1.92, "RPBE": -1.9}, {"member": "V", "r²SCAN": -1.27, "PBEsol": -1.1, "RPBE": -1.16}, {"member": "Cr"}, {"member": "Mn"}, {"member": "Fe"}, {"member": "Co"}, {"member": "Ni"}, {"member": "Cu", "r²SCAN": 1.28, "PBEsol": 1.23, "RPBE": 1.09}, {"member": "Zn", "r²SCAN": 1.08, "PBEsol": 1.08, "RPBE": 0.98}, {"member": "Ga", "r²SCAN": 0.86, "PBEsol": 0.82, "RPBE": 0.78}, {"member": "Ge", "r²SCAN": 1.36, "PBEsol": 1.32, "RPBE": 1.16}, {"member": "Y", "r²SCAN": -0.78, "PBEsol": -0.82, "RPBE": -0.69}, {"member": "Zr", "r²SCAN": -1.91, "PBEsol": -1.78, "RPBE": -1.74}, {"member": "Nb", "r²SCAN": -1.37, "PBEsol": -1.23, "RPBE": -1.24}, {"member": "Mo", "r²SCAN": -0.39, "PBEsol": -0.34, "RPBE": -0.36}, {"member": "Ru", "r²SCAN": 0.32, "PBEsol": 0.48, "RPBE": 0.31}, {"member": "Rh", "r²SCAN": 0.41, "PBEsol": 0.65, "RPBE": 0.37}, {"member": "Pd", "r²SCAN": 0.67, "PBEsol": 0.75, "RPBE": 0.57}, {"member": "Ag", "r²SCAN": 2.17, "PBEsol": 2.04, "RPBE": 1.98}, {"member": "In", "r²SCAN": 1.95, "PBEsol": 1.88, "RPBE": 1.96}, {"member": "Sn", "r²SCAN": 2.11, "PBEsol": 1.95, "RPBE": 1.97}, {"member": "Sb", "note": "The host seems to have settled around this guest, and that gain would count as the guest's."}, {"member": "La", "r²SCAN": -0.76, "PBEsol": -0.72, "RPBE": -0.62}, {"member": "Hf", "r²SCAN": -1.84, "PBEsol": -1.69, "RPBE": -1.62}, {"member": "Ta", "r²SCAN": -1.23, "PBEsol": -1.11, "RPBE": -1.1}, {"member": "Re", "r²SCAN": 0.47, "PBEsol": 0.55, "RPBE": 0.48}, {"member": "Ir", "r²SCAN": 1.0, "PBEsol": 0.97, "RPBE": 0.87}, {"member": "Pt", "r²SCAN": 0.67, "PBEsol": 0.84, "RPBE": 0.6}, {"member": "Au", "r²SCAN": 1.67, "PBEsol": 1.69, "RPBE": 1.54}, {"member": "Bi", "note": "The host seems to have settled around this guest, and that gain would count as the guest's."}]}, {"quantity": "the guest's binding to the vacancy, positive where they attract, in eV", "methods_and_checks": ["Plane-wave PAW DFT, on paths that a learned potential proposed, in cells of 100 to 120 atoms that learned potentials quenched. The other methods are single points on them, and PBEsol's and RPBE's are scaled to their own volumes. This sort of host hasn't been checked. In metallic glasses, changes between guests in the main method's mean activation over the host's own atom missed those in measured activation energies of diffusion by 105% of their size. Sites differ, and one guest's barriers in one host scatter by a median 60% of their mean."], "members": [{"member": "Li", "note": "The guest's places with and without the vacancy are 2.1 Å apart, so the difference between two sites would count as binding."}, {"member": "Be", "note": "The guest's places with and without the vacancy are 2.0 Å apart, so the difference between two sites would count as binding."}, {"member": "B", "note": "Its record lists a doubt.", "r²SCAN": -0.62, "PBEsol": -0.79, "RPBE": -0.63}, {"member": "Na", "note": "The guest's places with and without the vacancy are 1.3 Å apart, so the difference between two sites might count as binding."}, {"member": "Mg", "note": "The guest's places with and without the vacancy are 1.6 Å apart, so the difference between two sites might count as binding."}, {"member": "Al", "note": "The pair falls from its start with hardly any barrier, so that is no resting place."}, {"member": "Si", "note": "The guest's places with and without the vacancy are 2.0 Å apart, so the difference between two sites would count as binding."}, {"member": "P", "note": "The guest's places with and without the vacancy are 2.4 Å apart, so the difference between two sites would count as binding."}, {"member": "K", "note": "Beside the vacancy the guest led to an arrangement that is lower for the host's own atom too, and that gain would count as binding."}, {"member": "Ti", "note": "Its record lists a doubt.", "r²SCAN": 0.58, "PBEsol": 0.44, "RPBE": 0.53}, {"member": "V", "r²SCAN": 0.22, "PBEsol": -0.07, "RPBE": 0.07}, {"member": "Cr"}, {"member": "Mn"}, {"member": "Fe"}, {"member": "Co"}, {"member": "Ni"}, {"member": "Cu", "note": "The guest's places with and without the vacancy are 1.3 Å apart, so the difference between two sites might count as binding."}, {"member": "Zn", "note": "The guest's places with and without the vacancy are 1.5 Å apart, so the difference between two sites might count as binding."}, {"member": "Ga", "note": "The guest's places with and without the vacancy are 1.7 Å apart, so the difference between two sites might count as binding."}, {"member": "Ge", "note": "The guest's places with and without the vacancy are 1.3 Å apart, so the difference between two sites might count as binding."}, {"member": "Y", "note": "Its record lists a doubt.", "r²SCAN": 3.32, "PBEsol": 3.02, "RPBE": 3.02}, {"member": "Zr", "note": "Its record lists a doubt.", "r²SCAN": 1.76, "PBEsol": 1.28, "RPBE": 1.52}, {"member": "Nb", "note": "Its record lists a doubt.", "r²SCAN": 0.5, "PBEsol": 0.44, "RPBE": 0.43}, {"member": "Mo", "PBEsol": 0.08, "RPBE": 0.09}, {"member": "Ru", "r²SCAN": 0.28, "PBEsol": 0.06, "RPBE": 0.18}, {"member": "Rh", "r²SCAN": 0.57, "PBEsol": 0.45, "RPBE": 0.49}, {"member": "Pd", "note": "The guest's places with and without the vacancy are 1.1 Å apart, so the difference between two sites might count as binding."}, {"member": "Ag", "note": "The guest's places with and without the vacancy are 1.1 Å apart, so the difference between two sites might count as binding."}, {"member": "In", "note": "The guest's places with and without the vacancy are 1.2 Å apart, so the difference between two sites might count as binding."}, {"member": "Sn", "note": "The guest's places with and without the vacancy are 1.5 Å apart, so the difference between two sites might count as binding."}, {"member": "Sb", "note": "The host seems to have settled around this guest, and that gain would count as the guest's."}, {"member": "La", "note": "Its record lists a doubt.", "r²SCAN": 3.1, "PBEsol": 2.9, "RPBE": 2.9}, {"member": "Hf", "note": "The guest's places with and without the vacancy are 1.0 Å apart, so the difference between two sites might count as binding."}, {"member": "Ta", "note": "Its record lists a doubt.", "r²SCAN": 0.41, "PBEsol": 0.35, "RPBE": 0.39}, {"member": "Re", "r²SCAN": -0.05, "PBEsol": -0.03, "RPBE": -0.05}, {"member": "Ir", "note": "Its record lists a doubt.", "r²SCAN": 0.52, "RPBE": 0.33}, {"member": "Pt", "note": "The guest's places with and without the vacancy are 1.2 Å apart, so the difference between two sites might count as binding."}, {"member": "Au", "note": "The guest's places with and without the vacancy are 1.1 Å apart, so the difference between two sites might count as binding."}, {"member": "Bi", "note": "The host seems to have settled around this guest, and that gain would count as the guest's."}]}, {"quantity": "the hop's barrier, in eV", "methods_and_checks": ["Plane-wave PAW DFT, on paths that a learned potential proposed, in cells of 100 to 120 atoms that learned potentials quenched. The other methods are single points on them, and PBEsol's and RPBE's are scaled to their own volumes. This sort of host hasn't been checked. In metallic glasses, changes between guests in the main method's mean activation over the host's own atom missed those in measured activation energies of diffusion by 105% of their size. Sites differ, and one guest's barriers in one host scatter by a median 60% of their mean."], "members": [{"member": "Li", "note": "From both sites the guest relaxed to within 1 Å of one place, so it makes no hop between them."}, {"member": "Be", "note": "Its record lists a doubt.", "r²SCAN": 0.34, "PBEsol": 0.33, "RPBE": 0.32}, {"member": "B", "note": "Its record lists a doubt.", "r²SCAN": 0.16, "PBEsol": 0.18, "RPBE": 0.15}, {"member": "Na", "note": "From both sites the guest relaxed to within 1 Å of one place, so it makes no hop between them."}, {"member": "Mg", "note": "The guest hardly rests at its start, as its path rises by under 0.05 eV, on the band or in the single points."}, {"member": "Al", "note": "The guest hardly rests at its start, as its path rises by under 0.05 eV, on the band or in the single points."}, {"member": "Si", "note": "Its record lists a doubt.", "r²SCAN": 0.35, "PBEsol": 0.09, "RPBE": 0.25}, {"member": "P", "note": "Its record lists a doubt.", "r²SCAN": 0.27, "PBEsol": 0.21, "RPBE": 0.27}, {"member": "K", "note": "From both sites the guest relaxed to within 1 Å of one place, so it makes no hop between them."}, {"member": "Ti", "note": "Its record lists a doubt.", "r²SCAN": 0.12, "PBEsol": 0.12, "RPBE": 0.1}, {"member": "V", "r²SCAN": 0.31, "PBEsol": 0.5, "RPBE": 0.35}, {"member": "Cr"}, {"member": "Mn"}, {"member": "Fe"}, {"member": "Co"}, {"member": "Ni"}, {"member": "Cu", "note": "Its record lists a doubt.", "r²SCAN": 0.14, "RPBE": 0.08}, {"member": "Zn", "note": "The guest hardly rests at its start, as its path rises by under 0.05 eV, on the band or in the single points."}, {"member": "Ga", "note": "The guest hardly rests at its start, as its path rises by under 0.05 eV, on the band or in the single points."}, {"member": "Ge", "note": "The guest hardly rests at its start, as its path rises by under 0.05 eV, on the band or in the single points."}, {"member": "Y", "note": "From both sites the guest relaxed to within 1 Å of one place, so it makes no hop between them."}, {"member": "Zr", "note": "Its record lists a doubt.", "r²SCAN": 0.12, "RPBE": 0.02}, {"member": "Nb", "note": "Its record lists a doubt.", "r²SCAN": 0.16, "PBEsol": 0.18, "RPBE": 0.14}, {"member": "Mo", "r²SCAN": 0.51, "PBEsol": 0.62, "RPBE": 0.51}, {"member": "Ru", "r²SCAN": 0.48, "PBEsol": 0.46, "RPBE": 0.39}, {"member": "Rh", "r²SCAN": 0.19, "PBEsol": 0.08}, {"member": "Pd", "r²SCAN": 0.28, "PBEsol": 0.23, "RPBE": 0.24}, {"member": "Ag", "note": "From both sites the guest relaxed to within 1 Å of one place, so it makes no hop between them."}, {"member": "In", "note": "From both sites the guest relaxed to within 1 Å of one place, so it makes no hop between them."}, {"member": "Sn", "note": "From both sites the guest relaxed to within 1 Å of one place, so it makes no hop between them."}, {"member": "Sb", "note": "From both sites the guest relaxed to within 1 Å of one place, so it makes no hop between them."}, {"member": "La", "note": "From both sites the guest relaxed to within 1 Å of one place, so it makes no hop between them."}, {"member": "Hf", "note": "Its record lists a doubt.", "r²SCAN": 0.16, "RPBE": 0.06}, {"member": "Ta", "note": "Its record lists a doubt.", "r²SCAN": 0.12, "PBEsol": 0.19, "RPBE": 0.09}, {"member": "W", "r²SCAN": 0.62, "PBEsol": 0.72, "RPBE": 0.6}, {"member": "Re", "r²SCAN": 0.67, "PBEsol": 0.75, "RPBE": 0.62}, {"member": "Ir", "note": "Its record lists a doubt.", "r²SCAN": 0.4, "PBEsol": 0.22, "RPBE": 0.28}, {"member": "Pt", "r²SCAN": 0.41, "PBEsol": 0.31, "RPBE": 0.33}, {"member": "Au", "note": "The guest hardly rests at its start, as its path rises by under 0.05 eV, on the band or in the single points."}, {"member": "Bi", "note": "From both sites the guest relaxed to within 1 Å of one place, so it makes no hop between them."}]}, {"quantity": "the energy of forming the vacancy beside the guest and making the hop, over that for the host's own atom, in eV", "methods_and_checks": ["Plane-wave PAW DFT, on paths that a learned potential proposed, in cells of 100 to 120 atoms that learned potentials quenched. The other methods are single points on them, and PBEsol's and RPBE's are scaled to their own volumes. This sort of host hasn't been checked. In metallic glasses, changes between guests in the main method's mean activation over the host's own atom missed those in measured activation energies of diffusion by 105% of their size. Sites differ, and one guest's barriers in one host scatter by a median 60% of their mean."], "members": [{"member": "Li", "note": "From both sites the guest relaxed to within 1 Å of one place, so it makes no hop between them."}, {"member": "Be", "note": "The guest's places with and without the vacancy are 2.0 Å apart, so the difference between two sites would count as binding."}, {"member": "B", "note": "Its record lists a doubt.", "r²SCAN": 0.16, "PBEsol": 0.26, "RPBE": 0.18}, {"member": "Na", "note": "From both sites the guest relaxed to within 1 Å of one place, so it makes no hop between them."}, {"member": "Mg", "note": "The guest hardly rests at its start, as its path rises by under 0.05 eV, on the band or in the single points."}, {"member": "Al", "note": "The guest hardly rests at its start, as its path rises by under 0.05 eV, on the band or in the single points."}, {"member": "Si", "note": "The guest's places with and without the vacancy are 2.0 Å apart, so the difference between two sites would count as binding."}, {"member": "P", "note": "The guest's places with and without the vacancy are 2.4 Å apart, so the difference between two sites would count as binding."}, {"member": "K", "note": "From both sites the guest relaxed to within 1 Å of one place, so it makes no hop between them."}, {"member": "Ti", "note": "Its record lists a doubt.", "r²SCAN": -1.08, "PBEsol": -1.04, "RPBE": -1.02}, {"member": "V", "r²SCAN": -0.53, "PBEsol": -0.16, "RPBE": -0.32}, {"member": "Cr"}, {"member": "Mn"}, {"member": "Fe"}, {"member": "Co"}, {"member": "Ni"}, {"member": "Cu", "note": "The guest's places with and without the vacancy are 1.3 Å apart, so the difference between two sites might count as binding."}, {"member": "Zn", "note": "The guest hardly rests at its start, as its path rises by under 0.05 eV, on the band or in the single points."}, {"member": "Ga", "note": "The guest hardly rests at its start, as its path rises by under 0.05 eV, on the band or in the single points."}, {"member": "Ge", "note": "The guest hardly rests at its start, as its path rises by under 0.05 eV, on the band or in the single points."}, {"member": "Y", "note": "From both sites the guest relaxed to within 1 Å of one place, so it makes no hop between them."}, {"member": "Zr", "note": "Its record lists a doubt.", "r²SCAN": -2.26, "PBEsol": -2.13, "RPBE": -2.09}, {"member": "Nb", "note": "Its record lists a doubt.", "r²SCAN": -0.96, "PBEsol": -0.98, "RPBE": -0.89}, {"member": "Mo", "r²SCAN": -0.22, "PBEsol": -0.18, "RPBE": -0.18}, {"member": "Ru", "r²SCAN": -0.41, "PBEsol": -0.32, "RPBE": -0.38}, {"member": "Rh", "r²SCAN": -0.99, "PBEsol": -1.09, "RPBE": -0.97}, {"member": "Pd", "note": "The guest's places with and without the vacancy are 1.1 Å apart, so the difference between two sites might count as binding."}, {"member": "Ag", "note": "From both sites the guest relaxed to within 1 Å of one place, so it makes no hop between them."}, {"member": "In", "note": "From both sites the guest relaxed to within 1 Å of one place, so it makes no hop between them."}, {"member": "Sn", "note": "From both sites the guest relaxed to within 1 Å of one place, so it makes no hop between them."}, {"member": "Sb", "note": "From both sites the guest relaxed to within 1 Å of one place, so it makes no hop between them."}, {"member": "La", "note": "From both sites the guest relaxed to within 1 Å of one place, so it makes no hop between them."}, {"member": "Hf", "note": "The guest's places with and without the vacancy are 1.0 Å apart, so the difference between two sites might count as binding."}, {"member": "Ta", "note": "Its record lists a doubt.", "r²SCAN": -0.92, "PBEsol": -0.89, "RPBE": -0.89}, {"member": "Re", "r²SCAN": 0.1, "PBEsol": 0.05, "RPBE": 0.07}, {"member": "Ir", "note": "Its record lists a doubt.", "r²SCAN": -0.73, "PBEsol": -0.67, "RPBE": -0.65}, {"member": "Pt", "note": "The guest's places with and without the vacancy are 1.2 Å apart, so the difference between two sites might count as binding."}, {"member": "Au", "note": "The guest hardly rests at its start, as its path rises by under 0.05 eV, on the band or in the single points."}, {"member": "Bi", "note": "From both sites the guest relaxed to within 1 Å of one place, so it makes no hop between them."}]}]}